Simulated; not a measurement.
{"formula": "TaB", "space_group": "Cmcm", "property": "dilute substitutional solute", "of": {"solute": "Si"}, "method": {"name": "r²SCAN supercell, relaxed in a fixed cell and corrected for its strain", "program": "dft", "known_error": "In pure non-magnetic metals, plain r²SCAN missed 22 measured heats of solution by 0.13 eV on average and up to 0.5, 32 changes of volume by 0.6 Å³ and up to 3.8, with transition metals' the worst, and 18 bindings with a vacancy by 0.07 eV and up to 0.2, and all three heats at saturation were 0.3 to 0.7 eV too high; no compound was checked."}, "notes": ["One atom of Si took the place of one of B or Ta in a supercell of 68 atoms that repeats every 9.3 Å, and the atoms were relaxed in the fixed cell. Each of two unlike sites was calculated.", "The values leave out spin–orbit coupling."], "values": {"replaces": "B", "heat_of_solution_from_its_element_eV": 0.26, "chemical_potential_of_the_replaced_atom_for_that_heat_from_its_element_eV": -1.6, "heat_of_solution_at_saturation_eV": 1.25, "change_of_volume_Å3_per_solute_atom": 7.7}, "structure": {"cell": {"a": 3.279, "b": 8.683, "c": 3.155}, "sites": [["Ta", "4c", 0, 0.1455, 0.25], ["B", "4c", 0, 0.44, 0.25]], "relaxed_in": "r²SCAN", "starting_structure": "a measured one from the Crystallography Open Database"}, "ground_state": {"method": "r²SCAN", "program": "dft", "energy_above_hull_meV_per_atom": 0, "magnetic_order": "none"}, "notes_on_the_results": {"notes": ["Its heat of solution on B is 0.26 eV, counted from Si (space group Fd-3m). That is for the growth of the host that favours the solute most, with a chemical potential, counted from the element at 0 K, of −1.60 eV for B, in equilibrium with solid Ta₃B₂ from the Materials Project. The heat would be 3.00 eV on Ta, in the growth that favours each. So those differences needn't be site preferences. The Si prefers the site of B to that of Ta by 3.85 eV where the host is grown poorest in B, and the site of B to that of Ta by 1.63 eV where it is poorest in Ta. At saturation the heat on B is 1.25 eV, with chemical potentials, counted from the elements at 0 K, of −0.22 eV for Si and −0.83 eV for B, in equilibrium with solid TaSi₂ from the Materials Project and solid Ta₅Si₃ from the Materials Project. The higher the heat at saturation, the less dissolves.", "With the Si on B, relaxing moves the nearest atoms: 2 B by 0.11 Å outwards. The Si ends 0.07 Å off the site, and as nearest neighbours has 2 B at 2.04 Å. By the cell's stress and the host's bulk modulus, each atom of Si would swell the crystal by 7.7 Å³, or 69% of a mean atom's volume. For the fixed cell's strain, 0.05 eV has been taken off its energy there. For a large misfit, larger cells changed the heats by up to 0.2 eV in our three tests, and may change them by more. This state has no moments, and no run started with one on the solute.", "On Ta the Si would change the volume by −3.9 Å³, and has 7 B at 2.41 to 2.58 Å and 4 Ta at 2.83 Å.", "No site between the atoms was calculated. Each cell was relaxed again after the Si had been pushed 0.3 Å off its place, so that no symmetry could hold it. That gained no more than 0.02 eV. A lower form may still have been missed. Zero-point motion and the entropy of vibrations are left out."]}, "run_times": {"this_property": ["Choice of a supercell: 2 s on 16 vCPUs (Intel Xeon).", "r²SCAN single point (4 atoms, 3,570 k-points): 32 s on 4 vCPUs (AMD EPYC).", "r²SCAN single point, 6 runs: from 15 s (4 atoms, 3,570 k-points) to 4.4 min (68 atoms, 210 k-points) on 16 vCPUs (AMD EPYC), summing to 12 min.", "r²SCAN relaxation in a fixed cell, 6 runs (68 atoms, 3×3×3 k-mesh): from 56 s (4 steps) to 2.1 min (5 steps) on 16 vCPUs (AMD EPYC), summing to 7.9 min.", "Together these used 5.5 vCPU-hours.", "Its runs, timed or not, include those on the perfect crystal, but not any shared ones behind its elements' energies and its competing phases."]}}